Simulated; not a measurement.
{"formula": "FeRh3Zn2", "space_group": "P4/mmm", "property": "magnetocrystalline anisotropy and orbital moments", "method": {"name": "r²SCAN with spin–orbit coupling, in the projected form, by second variation, summed by tetrahedra", "program": "dft", "known_error": "On 20 ferromagnetic metals in our tests, given their measured structures and orders, it had the measured easy direction for 16 and the anisotropy constant within a factor of two for 10, but another order can reverse its sign. r²SCAN has no unique form for spins that can tilt. On 60 random magnets with small cells, in the DFT code but with smearing, older PAW data and coarser k-meshes, the spin–orbit part in its multicollinear form, which we trust less, differed from the projected form's by a median of 21%, and had the other sign for 6. In the projected form, second variation came within 10% of self-consistent runs for 56 of the 58 of those that had both."}, "notes": ["The anisotropy is for 0 K, and includes the dipolar energy. We haven't tested the orbital moments against measurements.", "An element's sites are numbered as they come in the structure.", "The remaining notes are on the crystal's structure and ground state.", "r²SCAN can give a metal moments that are too large, or that the real one lacks, and can choose the wrong order."], "caution": "Some of these results are doubtful; see the notes after them.", "values": {"anisotropy_constant_MJ_per_m3": -0.54, "anisotropy_energy_meV_per_magnetic_atom": -0.27, "easy_plane_at_right_angles_to": "c", "direction_is_clear_of_the_k_point_error": true, "orbital_moments_μB": {"spins along c": {"Fe": 0.059, "Rh2": 0.045}, "spins along a": {"Fe": 0.057, "Rh2": 0.044}}}, "structure": {"cell": {"a": 3, "c": 8.882}, "sites": [["Fe", "1a", 0, 0, 0], ["Rh", "1d", 0.5, 0.5, 0.5], ["Rh", "2h", 0.5, 0.5, 0.1633], ["Zn", "2g", 0, 0, 0.3346]], "relaxed_in": "r²SCAN", "starting_structure": "a calculated one from the Alexandria database"}, "ground_state": {"method": "r²SCAN", "program": "dft", "energy_above_hull_meV_per_atom": 0, "magnetic_order": "antiferromagnetic"}, "notes_on_the_results": {"notes": ["In the calculated order, spins are parallel out to 8.48 Å, and opposed in all of the Fe–Fe pairs at 8.88 Å and in none at 9.00 Å. The real crystal's pattern can be another.", "Spin–orbit coupling is added to the collinear state by second variation. In r²SCAN the spin moments within atomic spheres are Fe ±3.45, Rh2 ±0.72 μB. The magnetic atoms are taken to be those of Fe.", "The spins lie in the plane at right angles to c. Along c they cost 0.269 meV per magnetic atom more, so K = −0.54 MJ/m³, to within about 0.05 from the k-points and how they are summed.", "In meV per magnetic atom, the energy along a less that along c is made of −0.026 from spin–orbit coupling in second variation with smearing, −0.019 from removing the smearing and −0.223 from the dipolar fields between the atoms (without a sample's shape). Half the change in each element's spin–orbit energy is Fe +0.126, Rh −0.131, Zn −0.005. That splits what two elements cause together equally between them, and would add up to the first part if second order were exact. The shares leave out what removing the smearing adds, so they are at best a rough guide to which element causes the anisotropy.", "Orbital moments are means over a site's atoms, projected on orthogonalised (Löwdin) atomic orbitals, in second variation, and positive where parallel to the atom's spin.", "The elements' parts nearly cancel, so second variation may be far off a self-consistent result.", "The dipolar part is summed over the spin density of the run without spin–orbit coupling. It leaves out each atom's field on itself, taking an atom to be all the points that lie nearest to it. With touching spheres as the atoms, it would be −0.222 meV per magnetic atom, in place of −0.223.", "In its projected form, r²SCAN sees the spin density only along the direction that is being tested, so a tilt of the spins away from that direction has no exchange field.", "By the DFT code's own check, second variation's spin–orbit part may be off even in sign, through terms of higher order in the coupling or too coarse a k-mesh.", "The finest k-mesh has 4,056 points. The directions' energies are summed on it by tetrahedra, which have no smearing but converge more slowly with the k-mesh. The density, the spin and orbital moments and the elements' shares have a Gaussian smearing of 0.1 eV. The PAW data and the cutoff, of 561 eV, are the defaults of the DFT code.", "The remaining notes are on the crystal's structure and ground state.", "The ground state leaves out spin–orbit coupling, which is strong on Rh, and can change or remove the moments, and with them the order and any gap."]}, "run_times": {"this_property": ["r²SCAN single point (12 atoms, 507 k-points, spin-polarised): 22 s on 8 vCPUs (Intel Xeon).", "NumPy and SciPy, dipolar sum over the spin density: 4 s on 8 vCPUs (Intel Xeon).", "r²SCAN single point with force-theorem magnetic anisotropy, continued from the converged state (12 atoms, 507 k-points, 4,056-point k-mesh for the non-self-consistent bands, spin-polarised): 4.8 min on 8 vCPUs (Intel Xeon).", "Together these used 42 vCPU-minutes."]}}